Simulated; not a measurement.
{"formula": "NiSnF4", "space_group": "C2", "property": "one free layer's structure and bands, and the energy to peel it off the crystal", "method": {"name": "r²SCAN+U+rVV10 (U = 2.4 eV on Ni), with HSE06 for the gap that is marked so", "program": "dft", "known_error": "Layers with moments or a Hubbard U are all but untested against measurement, and in our tests of r²SCAN+rVV10 on others its exfoliation energies lay within the wide scatter of measurements for three crystals and 35% under the one measurement for a fourth, the gaps of 11 monolayers were on average a fifth narrower than tunnelling spectra give on a substrate (which itself narrows them), and the ionisation energies of three dichalcogenides were within 0.15 eV of the usual values on a substrate, so that with the narrow gaps their affinities came out 0.4 to 0.6 eV too large, while wide-gap BN's ionisation energy was 1.5 eV too small. Those tests were all without HSE06."}, "notes": ["X lies along the layer's a, and Y along its b.", "The layer's gap and levels depend on the Hubbard U, and on the program: in our tests on three such layers, two programs' gaps differed by 0.03 to 0.5 eV.", "The layer's other figures leave out spin–orbit coupling.", "The free layer keeps the order of spins that it has within the crystal, and no other was tried.", "The layer was relaxed with about 14 Å of vacuum between its images, keeping its symmetry, and wasn't tested for distortions or unstable vibrations. Its cell is converged to about 0.3% by its stress, with any steps made between relaxations in fixed cells.", "The space group and the ground state are the bulk crystal's, as are the sizes of the errors in the later notes, though their warnings about the method hold for the layer too.", "The remaining notes are on the crystal's structure and ground state.", "In our tests on five chlorides and bromides, the gap in r²SCAN with a U was up to 1.5 eV too narrow. We have tested no fluoride, whose gap may be several eV too narrow.", "r²SCAN+U+rVV10 can choose the wrong magnetic order, or give one to a crystal that really has none."], "caution": "Some of these results are doubtful; see the notes after them.", "structure": {"free_layer": {"layer_group_in_its_standard_setting": "p211", "cell": {"a": 5.018, "b": 5.341, "gamma": 90.0}, "columns": ["element", "x", "y", "height_Å", "moment_within_its_sphere_μB"], "atoms": [["Ni", 0.0, 0.0404, 0.0, 1.74], ["Ni", 0.5, 0.5033, 0.0, -1.74], ["Sn", 0.0519, 0.6242, -2.423, 0.0], ["Sn", 0.9481, 0.6242, 2.423, 0.0], ["F", 0.8647, 0.9603, -1.866, 0.03], ["F", 0.7011, 0.485, -1.693, -0.03], ["F", 0.2201, 0.2988, -0.883, 0.0], ["F", 0.2516, 0.769, -0.684, 0.0], ["F", 0.7484, 0.769, 0.684, 0.0], ["F", 0.7799, 0.2988, 0.883, 0.0], ["F", 0.2989, 0.485, 1.693, -0.03], ["F", 0.1353, 0.9603, 1.866, 0.03]], "relaxed_in": "r²SCAN+U+rVV10 (U = 2.4 eV on Ni)"}, "bulk_crystal": {"cell": {"a": 13.128, "b": 5.446, "c": 4.887, "beta": 109.1}, "sites": [["Ni", "2a", 0, 0, 0], ["Ni", "2b", 0, 0.4713, 0.5], ["Sn", "4c", 0.2127, 0.6195, 0.237], ["F", "4c", 0.057, 0.7301, 0.2949], ["F", "4c", 0.0661, 0.2432, 0.2983], ["F", "4c", 0.1403, 0.455, 0.8318], ["F", "4c", 0.1515, 0.9372, 0.9743]], "relaxed_in": "r²SCAN+U+rVV10 (U = 2.4 eV on Ni)", "starting_structure": "a calculated one from the Alexandria database"}}, "values": {"exfoliation_energy_meV_per_Å2": 33.9, "exfoliation_energy_meV_per_atom": 75, "exfoliation_energy_without_relaxing_the_layer_meV_per_Å2": 51.7, "layer_band_gap_eV": 4.39, "layer_gap_is_direct": null, "layer_least_direct_gap_within_one_spin_eV": 4.44, "layer_least_direct_gap_at": "X", "layer_band_gap_hse06_eV": 5.32, "layer_band_gap_with_spin_orbit_eV": 4.38, "layer_ionisation_energy_eV": 6.53, "layer_electron_affinity_eV": 2.13, "layer_magnetic_order": "ferrimagnetic", "layer_net_moment_μB_per_formula_unit": 0.0, "layer_thickness_between_outermost_nuclei_Å": 4.85, "layer_strain_when_freed_percent": {"least": -1.9, "greatest": 2.7}, "layer_spacing_in_the_crystal_Å": 6.2, "shortest_contact_between_layers_Å": 2.54}, "ground_state": {"method": "r²SCAN+U+rVV10", "program": "dft", "energy_above_hull_meV_per_atom": 47, "magnetic_order": "ferrimagnetic"}, "notes_on_the_results": {"notes": ["The layer's gap comes out indirect, with its valence top at S and its conduction bottom at X, but by under 0.1 eV, too little for the method to settle.", "In HSE06, by the DFT code, at the same positions and without spin–orbit coupling, the layer's gap is 5.32 eV. The crystal's gap in HSE06 is 4.06 eV.", "In the DFT code's r²SCAN+U+rVV10, the layer's gap is 4.38 eV with spin–orbit coupling and 4.39 eV without. The run with the coupling was started with the spins along the layer's normal.", "The shortest contact between the crystal's layers is Sn–F, which may be partly a chemical bond, unlike those in the van der Waals crystals of our tests.", "The longer bonds between the layers would make the crystal count as three-dimensional if all were about 0.1 Å shorter, so calling it layered says little about how firmly the layers hold.", "The remaining notes are on the crystal's structure and ground state.", "Another structure of this formula, one from Alexandria in space group P-1, lies 31 meV per atom below the crystal.", "Its opposed Ni moments are equal, as in an antiferromagnet, and it counts as ferrimagnetic only because no symmetry relates their sites."]}, "run_times": {"this_property": ["r²SCAN+U+rVV10 single point, 6 runs (12 atoms, 5×5×5 k-mesh, spin-polarised): 11 to 19 s each on 16 vCPUs (AMD EPYC), summing to 76 s.", "r²SCAN+U+rVV10 single point, 2 runs (12 atoms, 25 k-points, spin-polarised, cell with vacuum): 22 to 29 s each on 4 vCPUs (AMD EPYC).", "r²SCAN+U+rVV10 relaxation in a fixed cell, 5 runs (12 atoms, 25 k-points, spin-polarised, cell with vacuum): from 15 s (4 steps) to 25 s (6 steps) on 16 vCPUs (AMD EPYC), summing to 98 s.", "r²SCAN+U+rVV10 single point with band energies, 7 runs (12 atoms, spin-polarised, cell with vacuum): from 14 s (25 k-points, bands at 13 k-points) to 39 s (25 k-points, bands at 64 k-points) on 16 vCPUs (AMD EPYC), summing to 2.8 min.", "HSE06 single point with band energies, 2 runs (12 atoms, spin-polarised): 23 s (32 k-points, bands at 1 k-point) and 39 s (12 k-points, bands at 3 k-points, cell with vacuum) on 16 vCPUs (AMD EPYC).", "r²SCAN+U+rVV10+SOC single point with band energies (12 atoms, 18 k-points, bands at 18 k-points, cell with vacuum): 29 s on 16 vCPUs (AMD EPYC).", "Together these used 2.0 vCPU-hours."]}}